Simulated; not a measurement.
{"material": "Cmcm Nb₂B₃(010) on P6/mmm LaCu₂(10-10)", "family": "joints between two conductors", "design": {"substrate": "LaCu2", "film": "Nb2B3", "fit": 1}, "method": "One abrupt interface between two stoichiometric slabs in vacuum, at 0 K, with the film strained to the substrate. Indices are on the axes of each space group's standard setting. Each crystal was relaxed beforehand in r²SCAN+rVV10 in VASP. The learned potential PET-MAD ranked its faces and endings, and with D3 chose the arrangement, and but for magnetic metals and some other magnets set the film's thinning and inner displacements and each slab's far face, which DFT holds as they are. r²SCAN+rVV10 in our DFT code (PAW, 480 eV, dipole correction) relaxed up to 6 Å on each side of the interface, and the same atoms of each slab alone, for up to three pairs of endings. The values are those of the pair with the highest work of separation less the cost of its two cuts, which is the potential's less what the bare slabs gain in DFT.", "check_against_measurements": {"summary": "The works were compared with published values for 30 pairs. The 6 pairs of solid elements, whose values rest on estimated surface energies, were 0.27 J/m² off (root mean square), but the 24 of a metal on a carbide, nitride or boride, mostly measured as liquid drops and then raised by 28% (the median by which the solid metals' calculated surface energies exceed their liquids' measured surface tensions), were 1.3 J/m² too high on average, and their differences hardly beat predicting none (1.15 against 1.26 J/m²). The work functions of 41 faces, nearly all of elements, were 0.31 eV off, and 0.11 eV too low on average. Works between other compounds, and the distance, are unchecked. About a fifth of the library was added after this comparison: most of its magnets, ordered alloys and semimetals, every crystal of over 24 atoms, and those with Pr, Nd or a noble gas.", "properties": {"work of separation": {"bar": "missed, with an error in a change of 1.18 J/m², against a bar of 0.45 and 1.44 for predicting no change", "least_change_taken_as_resolved": "1.45 J/m²"}, "contact potential": {"bar": "missed, with an error in a change of 0.41 eV, against a bar of 0.30 and 0.82 for predicting no change", "least_change_taken_as_resolved": "0.45 eV"}}}, "warnings": ["Nothing tests how far the two crystals would react in time, or whether this interface could be grown. Other faces, endings or oxygen contents can give very different values."], "caution": "Some of these results are doubtful; see the notes after them.", "substrate": {"formula": "LaCu2", "space_group": "P6/mmm", "lattice_lengths_A": [4.283, 4.283, 3.848], "face": "(10-10)", "cells_in_the_ending": 1, "outer_planes_before_relaxing": "Cu, Cu at 1.2 Å, La at 2.5 Å", "on_the_relaxed_bare_face": "each element's outermost atom lies at a depth of 0.0 Å for Cu and 2.2 Å for La", "bare_work_function_eV": 4.22}, "film": {"formula": "Nb2B3", "space_group": "Cmcm", "lattice_lengths_A": [3.302, 19.476, 3.123], "face": "(010)", "cells_in_the_ending": 1, "outer_planes_before_relaxing": "Nb, B at 0.7 Å, B at 1.7 Å, Nb at 2.6 Å", "on_the_relaxed_bare_face": "each element's outermost atom lies at a depth of 0.0 Å for Nb and 0.7 Å for B", "note": "The lattice lengths are the unstrained crystal's, and the bare levels the strained film's.", "bare_work_function_eV": 4.19}, "fit": "8 cells of Nb₂B₃(010) on 5 of LaCu₂(10-10), with [10-1] along [1-21-6], in 82.4 Å² and 220 atoms; the film is strained by +3.6% and −3.5% in the plane and +0.1% along its normal", "values": {"work_of_separation_J_per_m2": 3.77, "shortest_distance_across_A": 2.2, "contact_potential_eV": -0.03}, "standard_errors": {}, "definitions": {"work_of_separation_J_per_m2": "The energy to part the interface into two relaxed slabs, with the film still strained.", "shortest_distance_across_A": "The shortest distance between an atom of the substrate and one of the film.", "contact_potential_eV": "The film's work function less the substrate's, on the bare faces that join."}, "search": ["the learned potential PET-MAD, with D3's dispersion, relaxed 30 placings of 3 pairs of endings, and has a work of separation of 4.00 J/m² for this one", "LaCu₂ ends, before relaxing and in one cell of its face, in Cu, Cu at 1.2 Å, La at 2.5 Å", "Nb₂B₃ ends, before relaxing and in one cell of its face, in Nb, B at 0.7 Å, B at 1.7 Å, Nb at 2.6 Å"], "other_endings": ["in the same DFT with LaCu₂ ending in Cu, La at 1.2 Å, Cu at 2.5 Å, which ranks 0.45 J/m² behind: contact potential +0.16 eV and work of separation 3.30 J/m², with a bare work function of 4.03 eV for LaCu₂ and B–Cu nearest across (its joined cell's furthest atom, of Cu, moved 2.13 Å; less sure, for a rearranged joined cell)"], "bonding": "shortest distance across 2.20 Å (B–Cu, the film's atom first); contacts within 1.17 times their covalent radii and 0.7 Å of both atoms' shortest: B–Cu 8.5 per nm² at 2.20–2.45 Å, Nb–Cu 35.2 per nm² at 2.54–3.03 Å", "structure": {"cell_A": [[-7.696, 4.283, 0.0], [-3.848, -8.567, 0.0], [0.0, 0.0, 46.08]], "symbols": "La Cu Cu La Cu Cu La Cu Cu La Cu Cu La Cu Cu La Cu Cu La Cu Cu La Cu Cu La Cu Cu La Cu Cu La Cu Cu La Cu Cu La Cu Cu La Cu Cu La Cu Cu La Cu Cu La Cu Cu La Cu Cu La Cu Cu La Cu Cu Nb B B Nb B B Nb B B Nb Nb B B Nb B B Nb B B Nb Nb B B Nb B B Nb B B Nb Nb B B Nb B B Nb B B Nb Nb B B Nb B B Nb B B Nb Nb B B Nb B B Nb B B Nb Nb B B Nb B B Nb B B Nb Nb B B Nb B B Nb B B Nb Nb B B Nb B B Nb B B Nb Nb B B Nb B B Nb B B Nb Nb B B Nb B B Nb B B Nb Nb B B Nb B B Nb B B Nb Nb B B Nb B B Nb B B Nb Nb B B Nb B B Nb B B Nb Nb B B Nb B B Nb B B Nb Nb B B Nb B B Nb B B Nb", "substrate_atoms": 60, "positions_from_the_learned_potential_A": [[-7.69, -4.29, 7.09], [-5.77, -2.15, 8.01], [-5.77, -0.0, 9.29], [-7.7, -2.15, 10.57], [-5.77, -4.28, 11.77], [-5.77, -2.14, 13.01], [-7.7, -4.28, 14.24], [-5.64, -2.13, 15.42], [-6.1, -0.02, 16.72], [-7.48, -2.63, 17.61], [-5.03, -4.35, 19.81], [-6.1, -1.7, 20.04], [-7.69, -0.01, 7.09], [-5.77, 2.14, 8.01], [-9.61, -4.29, 9.29], [-7.7, 2.14, 10.57], [-5.77, 0.0, 11.77], [-5.77, 2.14, 13.01], [-7.7, 0.0, 14.24], [-5.71, 2.1, 15.53], [-9.62, -4.3, 16.59], [-7.95, 2.58, 17.73], [-5.36, 0.25, 18.96], [-6.79, 1.94, 20.07], [-3.84, -4.29, 7.09], [-1.92, -2.15, 8.01], [-1.92, -0.0, 9.29], [-3.85, -2.15, 10.57], [-1.92, -4.28, 11.77], [-1.92, -2.14, 13.01], [-3.85, -4.28, 14.24], [-2.03, -2.1, 15.46], [-2.18, 0.17, 16.79], [-3.85, -2.14, 17.87], [-7.81, -0.12, 18.83], [-2.24, -3.73, 19.87], [-3.84, -0.01, 7.09], [-5.77, -6.43, 8.01], [-5.77, -4.29, 9.29], [-3.85, 2.14, 10.57], [-1.92, 0.0, 11.77], [-5.77, -6.42, 13.01], [-3.85, 0.0, 14.24], [-5.79, -6.4, 15.52], [-5.5, -4.34, 16.71], [-7.47, -6.15, 18.44], [-2.95, -0.23, 19.88], [-4.23, -8.02, 19.99], [-7.69, 4.28, 7.09], [-9.61, -2.15, 8.01], [-9.61, -0.0, 9.29], [-3.85, -6.43, 10.57], [-9.62, -4.28, 11.77], [-9.62, -2.14, 13.01], [-3.85, -8.57, 14.24], [-9.58, -2.1, 15.44], [-9.26, 0.03, 16.78], [-3.52, -6.15, 17.93], [-9.7, -4.3, 19.0], [-8.83, -2.25, 20.06], [-4.06, -7.83, 38.99], [-3.1, -5.7, 38.28], [-4.54, -6.23, 37.36], [-10.31, -3.02, 36.43], [-4.54, -6.23, 35.55], [-3.1, -5.69, 34.66], [-4.06, -7.83, 33.78], [-3.1, -5.69, 32.87], [-4.54, -6.23, 31.91], [-10.31, -3.01, 31.18], [-4.54, -6.23, 29.32], [-10.31, -3.01, 28.59], [-4.06, -7.83, 27.64], [-3.1, -5.69, 26.72], [-4.06, -7.84, 25.84], [-10.32, -3.01, 24.95], [-7.42, 3.41, 24.06], [-10.32, -3.0, 23.15], [-4.06, -7.84, 22.24], [-9.8, -4.58, 21.47], [-7.91, -5.69, 38.99], [-6.94, -3.55, 38.28], [-8.39, -4.09, 37.36], [-6.46, -5.16, 36.43], [-8.39, -4.09, 35.55], [-6.95, -3.55, 34.66], [-7.91, -5.69, 33.78], [-6.95, -3.55, 32.87], [-8.39, -4.09, 31.91], [-6.46, -5.16, 31.18], [-8.39, -4.09, 29.32], [-6.46, -5.16, 28.59], [-7.91, -5.69, 27.64], [-6.94, -3.55, 26.72], [-7.91, -5.7, 25.85], [-6.47, -5.16, 24.95], [-3.57, 1.26, 24.06], [-6.47, -5.15, 23.15], [-7.91, -5.7, 22.26], [-5.96, -6.71, 21.44], [-8.87, -2.48, 38.99], [-7.91, -0.34, 38.28], [-9.35, -0.88, 37.36], [-7.43, -1.95, 36.43], [-9.35, -0.88, 35.55], [-7.91, -0.34, 34.66], [-8.87, -2.48, 33.78], [-7.91, -0.34, 32.87], [-9.35, -0.87, 31.91], [-7.43, -1.94, 31.18], [-9.35, -0.87, 29.32], [-7.43, -1.94, 28.59], [-8.87, -2.48, 27.64], [-7.91, -0.34, 26.72], [-8.87, -2.48, 25.84], [-7.43, -1.94, 24.95], [-8.39, -4.08, 24.07], [-7.42, -1.95, 23.13], [-8.88, -2.45, 22.26], [-7.0, -3.63, 21.44], [-2.13, -3.55, 38.99], [-1.17, -1.41, 38.28], [-2.62, -1.95, 37.36], [-8.39, 1.27, 36.43], [-2.62, -1.95, 35.55], [-1.17, -1.41, 34.66], [-2.13, -3.55, 33.78], [-1.17, -1.41, 32.87], [-2.62, -1.94, 31.91], [-8.39, 1.27, 31.18], [-2.62, -1.94, 29.32], [-8.39, 1.27, 28.59], [-2.13, -3.55, 27.64], [-1.17, -1.41, 26.72], [-2.14, -3.55, 25.85], [-8.39, 1.26, 24.96], [-9.35, -0.87, 24.06], [-8.39, 1.27, 23.15], [-2.13, -3.57, 22.23], [-7.88, -0.28, 21.47], [-5.02, -4.62, 38.99], [-4.06, -2.48, 38.28], [-5.5, -3.02, 37.36], [-3.58, -4.09, 36.43], [-5.5, -3.02, 35.55], [-4.06, -2.48, 34.66], [-5.02, -4.62, 33.78], [-4.06, -2.48, 32.87], [-5.5, -3.01, 31.91], [-3.58, -4.08, 31.18], [-5.5, -3.01, 29.32], [-3.58, -4.09, 28.59], [-5.02, -4.62, 27.64], [-4.06, -2.48, 26.72], [-5.02, -4.62, 25.85], [-3.58, -4.09, 24.95], [-4.55, -6.22, 24.06], [-3.58, -4.08, 23.13], [-5.04, -4.6, 22.23], [-3.16, -5.7, 21.45], [-5.98, -1.41, 38.99], [-5.02, 0.73, 38.28], [-6.46, 0.2, 37.36], [-4.54, -0.88, 36.43], [-6.46, 0.2, 35.55], [-5.02, 0.73, 34.66], [-5.98, -1.41, 33.78], [-5.02, 0.73, 32.87], [-6.46, 0.2, 31.91], [-4.54, -0.87, 31.18], [-6.46, 0.2, 29.32], [-4.54, -0.87, 28.59], [-5.98, -1.41, 27.64], [-5.02, 0.73, 26.72], [-5.98, -1.41, 25.84], [-4.54, -0.88, 24.95], [-5.5, -3.02, 24.05], [-4.53, -0.88, 23.14], [-5.98, -1.41, 22.25], [-4.02, -2.46, 21.45], [-6.94, 1.8, 38.99], [-9.83, -4.62, 38.28], [-7.43, 3.41, 37.36], [-5.5, 2.34, 36.43], [-7.43, 3.41, 35.55], [-9.83, -4.62, 34.66], [-6.94, 1.8, 33.78], [-9.83, -4.62, 32.87], [-7.43, 3.41, 31.91], [-5.5, 2.34, 31.18], [-7.43, 3.41, 29.32], [-5.5, 2.34, 28.59], [-6.94, 1.8, 27.64], [-9.83, -4.62, 26.72], [-6.94, 1.8, 25.85], [-5.5, 2.34, 24.95], [-6.46, 0.2, 24.07], [-5.49, 2.34, 23.15], [-6.93, 1.8, 22.27], [-4.96, 0.72, 21.46], [-3.1, -0.34, 38.99], [-5.98, -6.77, 38.28], [-3.58, 1.27, 37.36], [-1.65, 0.19, 36.43], [-3.58, 1.27, 35.55], [-5.98, -6.77, 34.66], [-3.1, -0.34, 33.78], [-5.98, -6.76, 32.87], [-3.58, 1.27, 31.91], [-1.65, 0.2, 31.18], [-3.58, 1.27, 29.32], [-1.65, 0.2, 28.59], [-3.1, -0.34, 27.64], [-5.98, -6.76, 26.72], [-3.1, -0.34, 25.84], [-1.65, 0.19, 24.94], [-2.61, -1.95, 24.06], [-1.65, 0.19, 23.12], [-3.08, -0.35, 22.24], [-1.2, -1.48, 21.44]], "relaxed_positions_A": [[-7.69, -4.29, 7.09], [-5.77, -2.15, 8.01], [-5.77, -0.0, 9.29], [-7.7, -2.15, 10.57], [-5.77, -4.28, 11.77], [-5.77, -2.14, 13.01], [-7.7, -4.28, 14.24], [-5.65, -2.14, 15.43], [-6.0, -0.0, 16.7], [-7.46, -2.58, 17.66], [-5.01, -4.36, 19.86], [-6.11, -1.68, 20.09], [-7.69, -0.01, 7.09], [-5.77, 2.14, 8.01], [-9.61, -4.29, 9.29], [-7.7, 2.14, 10.57], [-5.77, 0.0, 11.77], [-5.77, 2.14, 13.01], [-7.7, 0.0, 14.24], [-5.68, 2.11, 15.5], [-9.57, -4.29, 16.59], [-7.84, 2.53, 17.72], [-5.37, 0.27, 18.97], [-6.81, 1.94, 20.12], [-3.84, -4.29, 7.09], [-1.92, -2.15, 8.01], [-1.92, -0.0, 9.29], [-3.85, -2.15, 10.57], [-1.92, -4.28, 11.77], [-1.92, -2.14, 13.01], [-3.85, -4.28, 14.24], [-2.02, -2.11, 15.47], [-2.15, 0.14, 16.8], [-3.85, -2.19, 17.93], [-7.83, -0.1, 18.89], [-2.26, -3.83, 19.9], [-3.84, -0.01, 7.09], [-5.77, -6.43, 8.01], [-5.77, -4.29, 9.29], [-3.85, 2.14, 10.57], [-1.92, 0.0, 11.77], [-5.77, -6.42, 13.01], [-3.85, 0.0, 14.24], [-5.77, -6.43, 15.49], [-5.54, -4.38, 16.7], [-7.45, -6.15, 18.39], [-2.97, -0.18, 19.93], [-4.25, -8.08, 20.05], [-7.69, 4.28, 7.09], [-9.61, -2.15, 8.01], [-9.61, -0.0, 9.29], [-3.85, -6.43, 10.57], [-9.62, -4.28, 11.77], [-9.62, -2.14, 13.01], [-3.85, -8.57, 14.24], [-9.57, -2.1, 15.44], [-9.26, 0.03, 16.8], [-3.55, -6.2, 17.94], [-9.69, -4.28, 19.02], [-8.81, -2.25, 20.1], [-4.06, -7.84, 39.09], [-3.1, -5.7, 38.38], [-4.54, -6.23, 37.45], [-10.31, -3.02, 36.53], [-4.54, -6.24, 35.65], [-3.1, -5.7, 34.75], [-4.06, -7.84, 33.88], [-3.1, -5.7, 32.96], [-4.54, -6.23, 32.01], [-10.31, -3.02, 31.27], [-4.54, -6.23, 29.42], [-10.31, -3.02, 28.69], [-4.06, -7.84, 27.73], [-3.1, -5.7, 26.81], [-4.06, -7.84, 25.92], [-10.32, -3.02, 25.03], [-7.43, 3.4, 24.12], [-10.32, -3.02, 23.2], [-4.07, -7.85, 22.28], [-9.79, -4.59, 21.54], [-7.91, -5.7, 39.09], [-6.95, -3.56, 38.38], [-8.39, -4.09, 37.45], [-6.47, -5.17, 36.53], [-8.39, -4.09, 35.65], [-6.95, -3.56, 34.75], [-7.91, -5.7, 33.88], [-6.95, -3.56, 32.96], [-8.39, -4.09, 32.01], [-6.47, -5.16, 31.27], [-8.39, -4.09, 29.42], [-6.47, -5.16, 28.69], [-7.91, -5.7, 27.73], [-6.95, -3.56, 26.81], [-7.91, -5.7, 25.92], [-6.47, -5.16, 25.03], [-3.58, 1.26, 24.14], [-6.47, -5.16, 23.22], [-7.91, -5.71, 22.31], [-5.97, -6.7, 21.53], [-8.87, -2.49, 39.09], [-7.91, -0.35, 38.38], [-9.35, -0.88, 37.45], [-7.43, -1.95, 36.53], [-9.35, -0.88, 35.65], [-7.91, -0.35, 34.75], [-8.87, -2.49, 33.88], [-7.91, -0.34, 32.96], [-9.35, -0.88, 32.01], [-7.43, -1.95, 31.27], [-9.35, -0.88, 29.42], [-7.43, -1.95, 28.69], [-8.87, -2.49, 27.73], [-7.91, -0.34, 26.81], [-8.87, -2.49, 25.92], [-7.43, -1.95, 25.03], [-8.39, -4.09, 24.15], [-7.42, -1.96, 23.19], [-8.88, -2.46, 22.31], [-6.98, -3.63, 21.53], [-2.14, -3.56, 39.09], [-1.17, -1.42, 38.38], [-2.62, -1.95, 37.45], [-8.39, 1.26, 36.53], [-2.62, -1.95, 35.65], [-1.18, -1.42, 34.75], [-2.14, -3.56, 33.88], [-1.18, -1.41, 32.96], [-2.62, -1.95, 32.01], [-8.39, 1.26, 31.27], [-2.62, -1.95, 29.42], [-8.39, 1.26, 28.69], [-2.14, -3.56, 27.73], [-1.18, -1.42, 26.81], [-2.14, -3.56, 25.92], [-8.39, 1.26, 25.03], [-9.36, -0.88, 24.13], [-8.39, 1.26, 23.22], [-2.14, -3.58, 22.29], [-7.89, -0.29, 21.56], [-5.02, -4.63, 39.09], [-4.06, -2.49, 38.38], [-5.5, -3.02, 37.45], [-3.58, -4.09, 36.53], [-5.51, -3.02, 35.65], [-4.06, -2.49, 34.75], [-5.02, -4.63, 33.88], [-4.06, -2.49, 32.96], [-5.51, -3.02, 32.01], [-3.58, -4.09, 31.27], [-5.5, -3.02, 29.42], [-3.58, -4.09, 28.69], [-5.02, -4.63, 27.73], [-4.06, -2.49, 26.81], [-5.02, -4.63, 25.92], [-3.58, -4.09, 25.03], [-4.55, -6.24, 24.13], [-3.59, -4.09, 23.19], [-5.03, -4.61, 22.3], [-3.17, -5.71, 21.53], [-5.98, -1.41, 39.09], [-5.02, 0.72, 38.38], [-6.47, 0.19, 37.45], [-4.54, -0.88, 36.53], [-6.47, 0.19, 35.65], [-5.02, 0.72, 34.75], [-5.99, -1.42, 33.88], [-5.02, 0.73, 32.96], [-6.47, 0.19, 32.01], [-4.54, -0.88, 31.27], [-6.47, 0.19, 29.42], [-4.54, -0.88, 28.69], [-5.98, -1.41, 27.73], [-5.02, 0.73, 26.81], [-5.98, -1.42, 25.92], [-4.54, -0.88, 25.03], [-5.5, -3.01, 24.13], [-4.54, -0.88, 23.2], [-5.98, -1.42, 22.3], [-4.02, -2.47, 21.52], [-6.95, 1.8, 39.09], [-9.83, -4.63, 38.38], [-7.43, 3.4, 37.45], [-5.5, 2.33, 36.53], [-7.43, 3.4, 35.65], [-9.83, -4.63, 34.75], [-6.95, 1.8, 33.88], [-9.83, -4.63, 32.96], [-7.43, 3.4, 32.01], [-5.5, 2.33, 31.27], [-7.43, 3.4, 29.42], [-5.5, 2.33, 28.69], [-6.95, 1.8, 27.73], [-9.83, -4.63, 26.81], [-6.94, 1.8, 25.92], [-5.5, 2.33, 25.03], [-6.46, 0.19, 24.13], [-5.5, 2.33, 23.2], [-6.93, 1.8, 22.32], [-4.98, 0.72, 21.52], [-3.1, -0.34, 39.09], [-5.98, -6.77, 38.38], [-3.58, 1.26, 37.45], [-1.66, 0.19, 36.53], [-3.58, 1.26, 35.65], [-5.99, -6.77, 34.75], [-3.1, -0.34, 33.88], [-5.99, -6.77, 32.96], [-3.58, 1.26, 32.01], [-1.66, 0.19, 31.27], [-3.58, 1.26, 29.42], [-1.66, 0.19, 28.69], [-3.1, -0.34, 27.73], [-5.99, -6.77, 26.81], [-3.1, -0.35, 25.92], [-1.66, 0.19, 25.02], [-2.62, -1.96, 24.15], [-1.66, 0.19, 23.18], [-3.09, -0.35, 22.29], [-1.23, -1.5, 21.53]], "largest_force_eV_per_A": 0.039}, "notes_on_the_results": {"warnings": ["The joined cell has rearranged, moving an atom of Cu in LaCu₂ by 2.3 Å, and another search could end elsewhere.", "Alone, the slab of LaCu₂ has rearranged, moving an atom of Cu by 2.9 Å. Its bare levels are that slab's, and the work is measured against it."]}, "run_times": ["structure search with the learned potential PET-MAD and D3 (220 atoms): 464 s on 16 vCPUs (AMD EPYC).", "r²SCAN+rVV10 relaxation of a slab in our DFT code, 4 runs (60 to 220 atoms): 84 to 1,064 s each on 16 vCPUs (AMD EPYC, Intel Xeon).", "r²SCAN+rVV10 single point of a slab in our DFT code, 2 runs (220 atoms): 280 to 420 s each on 60 vCPUs (Intel Xeon).", "r²SCAN+rVV10 single point of a slab in our DFT code, 2 runs (60 atoms): 90 to 117 s each on 16 vCPUs (AMD EPYC).", "r²SCAN+rVV10 relaxation of a slab in our DFT code (160 atoms): 484 s on 16 vCPUs (AMD EPYC).", "r²SCAN+rVV10 single point of a slab in our DFT code (160 atoms): 610 s on 16 vCPUs (AMD EPYC)."]}